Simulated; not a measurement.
{"formula": "NaPbBi", "space_group": "Cmc2_1", "property": "relaxed structure and formation energy", "method": {"name": "r²SCAN+rVV10", "program": "dft"}, "notes": ["The hull is built from a list of measured and predicted phases of these elements, in the same method. Most of those were relaxed by a learned potential and then loosely by DFT, which in a few left the potential's cell as it was.", "Without spin–orbit coupling, which lowers free atoms of Tl, Pb, Bi and Po, the cohesive energy is too high.", "The states at the Fermi level are averaged over about 0.1 eV.", "The formation energy is relative to bcc Na, fcc Pb and rhombohedral Bi."], "caution": "Some of these results are doubtful; see the notes after them.", "structure": {"cell": {"a": 4.925, "b": 10.453, "c": 7.375}, "sites": [["Na", "4a", 0, 0.0332, 0], ["Pb", "4a", 0, 0.3354, 0.2156], ["Bi", "4a", 0, 0.3498, 0.7916]], "relaxed_in": "r²SCAN+rVV10", "before_relaxation": {"source": "a calculated one from the Alexandria database", "space_group": "Cmc2_1", "cell": {"a": 5.305, "b": 9.988, "c": 7.521}, "sites": [["Na", "4a", 0, 0.0158, 0], ["Pb", "4a", 0, 0.3349, 0.217], ["Bi", "4a", 0, 0.3412, 0.7927]]}}, "values": {"formation_energy_eV_per_atom": -0.257, "energy_above_hull_meV_per_atom": 1, "cohesive_energy_eV_per_atom": 2.52, "band_gap_eV": 0.0, "states_at_fermi_level_per_eV_per_atom": 0.2, "unenhanced_sommerfeld_coefficient_mJ_per_K2_per_mol_of_atoms": 0.46, "density_g_per_cm3": 7.68, "volume_Å3_per_atom": 31.64, "magnetic_order": "none", "formation_energy_with_spin_orbit_eV_per_atom": -0.262, "band_gap_with_spin_orbit_eV": 0.0, "states_at_fermi_level_with_spin_orbit_per_eV_per_atom": 0.23, "dimensions_of_bonding": 3, "is_polar": true, "nearest_neighbours_Å": {"Pb–Bi": 3.13, "Na–Bi": 3.48}, "neighbours": {"Na": "5 Bi (2 at 3.48, 2 at 3.49 and 1 at 3.65 Å), 5 Pb (2 at 3.51, 1 at 3.54 and 2 at 3.59 Å) and 2 Na at 3.75 Å", "Pb": "4 Bi (1 at 3.13, 2 at 3.18 and 1 at 3.34 Å) and 5 Na (2 at 3.51, 1 at 3.54 and 2 at 3.59 Å)", "Bi": "4 Pb (1 at 3.13, 2 at 3.18 and 1 at 3.34 Å) and 5 Na (2 at 3.48, 2 at 3.49 and 1 at 3.65 Å)"}, "lowest_mixture_of_other_formulas": [{"formula": "NaBi", "space_group": "P4/mmm", "share_of_atoms": 0.667, "formation_energy_eV_per_atom": -0.387, "structure_is_from": "the Materials Project"}, {"formula": "Pb", "share_of_atoms": 0.333}], "energy_above_that_mixture_meV_per_atom": 1}, "notes_on_the_results": {"notes": ["DFT reaches this structure both by itself and after a learned potential has taken the relaxation's first steps. No distortion of lower symmetry was looked for, except any that an order of spins or orbitals brings, so the crystal may be unstable against one.", "The values with spin–orbit coupling rest on a further run, with no atom moved. All the others leave it out. The coupling's change in the states at the Fermi level is only rough, above all near a band's edge, since its tetrahedra aren't corrected for the bands' curvature.", "Learned potentials relaxed some other structures of this formula and put them higher, and DFT didn't calculate them, so one may still be lower.", "No moments survive from a start with parallel spins.", "Its electrons could fill whole bands, but these overlap the next by at least 0.88 eV."], "on_the_method": {"known_error": "On compounds with a large volume per atom in our tests, it missed measured formation enthalpies by 0.06 eV per atom and volumes by 1.7% on average. Its competing phases and elements may have used any of our builds. Put on one zero, their energies agreed within 0.13 meV per atom in nine of ten, but about one magnetic run in fifty ended in another state."}}, "run_times": {"relaxation_and_ground_state": ["The learned potential PET-MAD, first guess at the structure, which DFT may not use (6 atoms): 16 s on 4 vCPUs (Intel Xeon).", "r²SCAN+rVV10 single point, 5 runs (6 atoms): from 12 s (192 k-points, light settings) to 39 s (480 k-points) on 4 vCPUs (Intel Xeon), summing to 1.8 min.", "r²SCAN+rVV10 relaxation, 4 runs (6 atoms): from 13 s (245 k-points, 7 steps) to 32 s (480 k-points, 8 steps) on 16 vCPUs (Intel Xeon), summing to 87 s.", "r²SCAN+rVV10 relaxation (6 atoms, 90 k-points, 4 steps): 22 s on 4 vCPUs (Intel Xeon).", "r²SCAN+rVV10 single point with band energies (6 atoms, 240 k-points, bands at 208 k-points): 10 s on 16 vCPUs (Intel Xeon).", "r²SCAN+rVV10 single point with density of states (6 atoms, 108 k-points, 864-point k-mesh for the density of states): 11 s on 16 vCPUs (Intel Xeon).", "r²SCAN+rVV10+SOC single point with density of states (6 atoms, 108 k-points, 864-point k-mesh for the density of states): 51 s on 16 vCPUs (Intel Xeon).", "Together these used 52 vCPU-minutes."]}}